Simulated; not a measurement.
{"formula": "ScZr4Ni5Sn5", "space_group": "R3m", "property": "optical response and colour of a metal", "method": {"name": "r²SCAN", "program": "dft", "known_error": "In our tests on 21 metals, its reflectance near 633 nm missed the measured one by 4 percentage points in the median, but by 19 to 28 in copper, TiN and AuAl₂, and in an earlier test by 38 in VN."}, "notes": ["The spectrum is that of independent particles, without local fields or spin–orbit coupling. The free electrons' damping isn't calculated, but taken as 0.1 eV. The transitions between bands are smeared by 0.1 eV, and their lifetimes, which would smooth peaks and dips, are left out.", "A reflectance is a flat surface's at normal incidence, and the colour is that of its mirror reflection in daylight. They and ε are means over polarisations. The film is free-standing and has that mean ε, and the sunlight is AM1.5G. The sphere is far smaller than the wavelength, and a value for a range is a mean over photon energy. The dip is the lowest clear local minimum from 390 to 750 nm, and its place is only rough.", "The lowest plasmon is taken as the first energy at which ε₁ rises through zero with an ε₂ under 2, or under 5 if that zero is sharp. The strongest peak of energy loss can lie far higher. Over 8 eV ε₁ often grazes zero, so the plasmon can be many eV wide, and another zero could have counted. Its energy hasn't been tested against measurement."], "values": {"unscreened_plasma_energy_of_free_electrons_eV": 1.38, "least_unscreened_plasma_energy_over_polarisations_eV": 0.88, "polarisation_of_plasmon_and_onset": "across c", "lowest_plasmon_eV": 15.25, "interband_onset_eV": null, "reflectance_percent": {"450 nm": 49, "550 nm": 45, "633 nm": 48, "650 nm": 49}, "permittivity_at_633_nm": {"ε1": 15, "ε2": 19}, "dip_in_reflectance": {"wavelength_nm": 530, "reflectance_percent": 44}, "interband_ε2": {"0.5 eV": 14, "0.75 eV": 4.2, "1 eV": 2.6, "1.25 eV": 4.0, "1.5 eV": 13, "2 eV": 19, "3 eV": 24, "5 eV": 12}, "colour_CIELAB": {"L*": 73, "a*": 4, "b*": -3, "C*": 5}, "sunlight_absorbed_by_an_opaque_piece_percent": 55, "daylight_through_a_10_nm_film_percent": 25, "width_of_hyperbolic_range_eV": 0.0, "absorption_of_a_small_sphere_in_water_um2_per_um3": {"400 to 700 nm": 7.6, "700 to 1350 nm": 1.6}, "mean_interband_ε2_from_800_to_2500_nm": 6.1}, "structure": {"cell": {"a": 4.325, "c": 53.046}, "sites": [["Sc", "3a", 0, 0, 0], ["Zr", "3a", 0, 0, 0.1993], ["Zr", "3a", 0, 0, 0.3993], ["Zr", "3a", 0, 0, 0.5991], ["Zr", "3a", 0, 0, 0.7994], ["Ni", "3a", 0, 0, 0.0501], ["Ni", "3a", 0, 0, 0.2493], ["Ni", "3a", 0, 0, 0.4497], ["Ni", "3a", 0, 0, 0.6486], ["Ni", "3a", 0, 0, 0.8494], ["Sn", "3a", 0, 0, 0.0997], ["Sn", "3a", 0, 0, 0.2995], ["Sn", "3a", 0, 0, 0.4995], ["Sn", "3a", 0, 0, 0.6992], ["Sn", "3a", 0, 0, 0.8993]], "relaxed_in": "r²SCAN", "starting_structure": "a calculated one from the Materials Project"}, "ground_state": {"method": "r²SCAN", "program": "dft", "energy_above_hull_meV_per_atom": 5, "magnetic_order": "none"}, "notes_on_the_results": {"notes": ["The free electrons' plasma energy is 1.38 eV (1.6 across c and 0.9 along c). The plasmon is given for light polarised across c, where the crystal conducts best. That polarisation's ε₁ first rises through zero at 0.52 eV, but with an ε₂ of 9.1 that is too damped to count as a plasmon. The lowest zero that is sharp, or has little loss, is the plasmon at 15.25 eV.", "Up to 8 eV, the mean ε₂ of the transitions between bands has local peaks of 20 at 1.9 eV and 24 at 3.1 eV. For light polarised across c, the ε₂ of the transitions between bands is already over 1 at 0.3 eV, the lowest energy that is looked at, so no onset is given. A clear window, in which it stays under 1 just above the plasmon, is looked for only where the plasmon lies under 5 eV.", "Between 0.5 and 5 eV, a small sphere of it in water absorbs with its most prominent peak at 0.53 eV, where its cross-section for each volume is 4.2 μm² per μm³ and ε is 0.78 + 8.6i for the polarisation that absorbs most. By 5 eV that cross-section has risen further, to 45. The sphere's plasmon needs ε₁ near −3.5 and a small ε₂.", "From 0.3 eV, the lowest energy that is looked at, to 0.51 eV, ε₁ is negative for one polarisation and positive for another. But to count as hyperbolic it has to be larger in size than ε₂ in both, and no such range is 0.05 eV wide. Within that stretch it comes nearest at 0.36 eV, where ε is −12 + 27i across c and 23 + 31i along c."]}, "run_times": {"this_property": ["r²SCAN single point with independent-particle optics (15 atoms, 200 k-points, 243 bands, k·p interpolation between the k-points): 6.8 min on 4 vCPUs (Intel Xeon)."]}}